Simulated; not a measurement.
{"formula": "Sc2Mg3Cu2", "space_group": "Cmmm", "property": "pair of antisites", "of": {"defect": "Mg and Sc on each other's sites", "charge": 0}, "method": {"name": "r²SCAN supercell, relaxed in a fixed cell", "program": "dft", "known_error": "It wasn't checked against measurement; in our tests larger cells changed it by up to 0.52 eV, and may change it by more where the two atoms aren't neighbours or leave their sites."}, "notes": ["Two nearby atoms of unlike elements, from among Cu, Mg and Sc, were exchanged in a supercell of 63 atoms that repeats every 9.8 Å, and all atoms were relaxed in the fixed cell.", "An element's sites are numbered in the order in which the structure lists them."], "values": {"energy_to_exchange_two_nearby_atoms_eV": 0.71}, "structure": {"cell": {"a": 4.231, "b": 19.991, "c": 3.259}, "sites": [["Sc", "4i", 0, 0.1775, 0], ["Mg", "2a", 0, 0, 0], ["Mg", "4j", 0, 0.4186, 0.5], ["Cu", "4j", 0, 0.2853, 0.5]], "relaxed_in": "r²SCAN", "starting_structure": "a calculated one from the Alexandria database"}, "ground_state": {"method": "r²SCAN", "program": "dft", "energy_above_hull_meV_per_atom": 11, "magnetic_order": "none"}, "notes_on_the_results": {"notes": ["The cheapest pair that stays exchanged is Mg1–Sc (3.55 Å), whose exchange takes 0.71 eV.", "The mean distance to the atoms that were nearest to each site goes from 3.15 to 3.18 Å with Sc on Mg1's site (10 Mg) and from 2.75 to 2.78 Å with Mg on Sc's site (6 Cu).", "The exchanged atoms' moments: Sc +0.4 μB, against +0.0 on its own site. Each is counted in a sphere whose size follows the atom's shortest bond, so part of a change can come from that. It has a moment of 1.23 μB.", "A learned potential (PET-OMat) gave DFT its first guesses, and found no other low minimum by pushing the atoms around this pair, leaving aside any in which it goes back. Also relaxed: Mg2–Sc (3.29 Å), 0.04 eV higher; Cu–Mg2 (2.66 Å), 0.58 eV higher; Cu–Mg1 (5.05 Å), 0.74 eV higher. Part of that comparison is only on the relaxation's coarser k-points. Cu–Sc (2.70 Å) doesn't count, since on relaxing one of the two atoms goes back to its own site. A further pair was relaxed only with that potential, which puts Cu–Sc (2.77 Å) higher, though it can misrank them."]}, "run_times": {"this_property": ["The learned potential PET-OMat, relaxations of a supercell with an antisite pair (63 atoms, 6 defect positions): 50 s on 16 vCPUs (Intel Xeon).", "r²SCAN relaxation in a fixed cell, 7 runs (63 atoms, 16 k-points): from 26 s (4 steps) to 4.7 min (spin-polarised, 3 steps) on 16 vCPUs, summing to 12 min.", "r²SCAN single point, 11 runs (63 atoms): from 41 s (16 k-points, spin-polarised) to 12 min (120 k-points, spin-polarised) on 16 vCPUs, summing to 43 min.", "r²SCAN single point, 2 runs (7 atoms): 10 s (144 k-points) and 30 s (1,080 k-points) on 4 vCPUs (Intel Xeon).", "Together these used 15 vCPU-hours.", "Its runs, timed or not, include those on the perfect crystal."]}}